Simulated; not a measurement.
{"formula": "Mn2Ga2Se5", "space_group": "P-3m1", "property": "lattice thermal conductivity", "of": {"temperature_K": 300}, "method": {"name": "the phonons' Boltzmann equation with three-phonon, four-phonon and isotope scattering but none by spins, and wave-like tunnelling between branches, on forces from r²SCAN+rVV10", "program": "The DFT code, phono3py 4.13 and FourPhonon 1.3, with our own scripts for the force constants", "known_error": "In our test of r²SCAN+rVV10 near 300 K on 14 crystals of layers or chains, and none of molecules, it was typically a factor of 1.4 from the measured value, and mostly too high. None of those was a metal or a magnet, or held hydrogen."}, "notes": ["The crystal is taken as perfectly ordered, and any mixing of its elements on one kind of site, as in a solid solution, would usually lower the conductivity, and greatly if their masses differ widely.", "The conductivity is a mean over directions, for the perfect lattice as it is at 0 K, whether or not that survives to this temperature.", "The force constants were fitted to the forces in 52 randomly displaced supercells, without the long-range forces of Born charges, for which the crystal's gap in r²SCAN+rVV10 is too narrow.", "Across weak bonds the value is the least sure: in three layered crystals, other random supercells moved it by 11 to 24%, and the ratio of the best direction to the worst by up to 37%.", "The strongest bonds set the cubic forces' share, which says little of a loosely held atom.", "The carriers' medians are weighted by the heat that each mode carries, and that of the free path needn't be the product of the other two. These medians follow whichever modes still carry the heat, so more scattering can raise them.", "The carriers' speed along a direction is only its part that way, and the figures that name no direction are of the mean.", "Branches are counted from the lowest at each wavevector.", "The phonons' mesh has 867 wavevectors, and a listed mode's share of the heat is that of all its equivalent wavevectors together. The modes nearest Γ also stand for the longer waves that the mesh misses, so their shares, and those of the lowest frequencies, depend on the mesh.", "Tunnelling between branches is in the conductivity, and is left out of the shares of the heat and of the medians.", "An element's sites are numbered in the order in which the structure lists them.", "The heat capacity and the diffusivity too are the vibrations' alone.", "Wavevectors q are in the reciprocal axes of the conventional cell.", "The remaining notes are on the crystal's structure and ground state.", "r²SCAN+rVV10 can choose the wrong magnetic order, or give one to a crystal that really has none."], "caution": "The crystal's structure or ground state is in some doubt; see the notes after the results.", "structure": {"cell": {"a": 3.856, "c": 15.985}, "sites": [["Mn", "2d", "1/3", "2/3", 0.0983], ["Ga", "2d", "1/3", "2/3", 0.6702], ["Se", "1a", 0, 0, 0], ["Se", "2d", "1/3", "2/3", 0.3979], ["Se", "2d", "1/3", "2/3", 0.8153]], "relaxed_in": "r²SCAN+rVV10", "starting_structure": "a calculated one, made by putting other elements into a structure from the Materials Project or the Crystallography Open Database and relaxing it with the learned potential PET-OMat"}, "values": {"conductivity_W_per_m_K": 2.9, "conductivity_by_axis_W_per_m_K": {"a": 4.0, "b": 4.0, "c": 0.85}, "isotopically_pure_conductivity_W_per_m_K": 3.0, "conductivity_in_100_nm_grains_W_per_m_K": 2.1, "conductivity_by_axis_within_one_100_nm_grain_W_per_m_K": {"a": 2.9, "b": 2.9, "c": 0.41}, "frequency_below_which_heat_is_carried_in_100_nm_grains_cm-1": {"50%": 58, "90%": 108}, "percent_of_heat_by_the_lowest_three_branches_in_100_nm_grains": 40, "lattice_thermal_diffusivity_mm2_per_s": 1.7, "isochoric_heat_capacity_MJ_per_m3_K": 1.72, "heat_carriers": {"median_free_path_nm": 21, "median_speed_km_per_s": 1.9, "median_lifetime_ps": 11, "percent_of_heat_capacity_that_carries_half_the_heat": 1.5}, "heat_carriers_along_the_best_direction": {"median_speed_km_per_s": 1.7, "median_lifetime_ps": 8.9, "percent_of_heat_capacity_that_carries_half_the_heat": 1.1}, "heat_carriers_along_the_worst_direction": {"median_speed_km_per_s": 1.4, "median_lifetime_ps": 85, "percent_of_heat_capacity_that_carries_half_the_heat": 0.05}, "frequency_below_which_heat_is_carried_cm-1": {"50%": 44, "90%": 97}, "percent_of_heat_by_frequency_cm-1": {"0 to 20": 12, "20 to 40": 34, "40 to 60": 18, "60 to 80": 15, "80 to 100": 13, "100 to 120": 3, "120 to 140": 1, "over 140": 5}, "percent_of_heat_by_branch": {"1": 16, "2": 19, "3": 19, "4": 4, "5": 6, "6": 6, "7 to 27": 30}, "modes_that_carry_the_most_heat": [{"branch": 3, "at": "q = (1/17, 0, 0)", "equivalent_wavevectors": 6, "frequency_cm-1": 25, "speed_km_per_s": 4.0, "lifetime_ps": 50, "percent_of_heat": 6.4}, {"branch": 1, "at": "q = (1/17, 0, 0)", "equivalent_wavevectors": 6, "frequency_cm-1": 11, "speed_km_per_s": 2.0, "lifetime_ps": 100, "percent_of_heat": 3.6}, {"branch": 3, "at": "q = (1/17, 0, 1/3)", "equivalent_wavevectors": 6, "frequency_cm-1": 26, "speed_km_per_s": 2.9, "lifetime_ps": 46, "percent_of_heat": 3.5}, {"branch": 3, "at": "q = (0, 1/17, 1/3)", "equivalent_wavevectors": 6, "frequency_cm-1": 27, "speed_km_per_s": 2.9, "lifetime_ps": 41, "percent_of_heat": 3.1}, {"branch": 2, "at": "q = (1/17, 0, 0)", "equivalent_wavevectors": 6, "frequency_cm-1": 13, "speed_km_per_s": 2.2, "lifetime_ps": 80, "percent_of_heat": 3.1}, {"branch": 2, "at": "q = (0, 1/17, 1/3)", "equivalent_wavevectors": 6, "frequency_cm-1": 20, "speed_km_per_s": 1.8, "lifetime_ps": 92, "percent_of_heat": 2.6}, {"branch": 2, "at": "q = (1/17, 1/17, 1/3)", "equivalent_wavevectors": 12, "frequency_cm-1": 26, "speed_km_per_s": 2.0, "lifetime_ps": 43, "percent_of_heat": 2.3}, {"branch": 2, "at": "q = (1/17, 0, 1/3)", "equivalent_wavevectors": 6, "frequency_cm-1": 20, "speed_km_per_s": 1.8, "lifetime_ps": 72, "percent_of_heat": 2.0}], "heat_capacity_weighted_anharmonic_linewidth_percent_of_frequency": 3.3, "cubic_forces_at_classical_thermal_displacements_percent_of_harmonic": 21, "four_phonon_percent_of_heat_carrying_phonons_scattering": 10, "tunnelling_percent_of_conductivity": 5}, "ground_state": {"method": "r²SCAN+rVV10", "program": "dft", "energy_above_hull_meV_per_atom": 19, "magnetic_order": "antiferromagnetic"}, "notes_on_the_results": {"notes": ["The forces are those of the antiferromagnetic state that was calculated, at 0 K. Its spins then have less symmetry than the crystal, so the fit averages the force constants over their domains, and misses the harmonic forces by 2.5%. Heat that the spins carry is left out, and so is their scattering of phonons. That scattering would lower the lattice's part, above all where the spins are disordered. In our test at 300 K, MnF₂, MnO and MnTe, and NiO and Fe₂O₃ with a U, came out at 0.7 to 1.4 times their measured conductivities, but Cr₂O₃ at 3.4 times.", "The conductivity would be 11% higher without four-phonon scattering, and 2% lower in the relaxation-time approximation.", "Our own correction for the longest sound waves, which phono3py's mesh samples poorly, gives 12% of the conductivity.", "The grains' walls are taken to scatter every phonon. The conductivity in grains includes 0.15 W/(m K) of tunnelling, which was calculated again with the walls' scattering added to the modes' widths. The values by axis within one grain include tunnelling.", "Tunnelling isn't calculated again for the mean values without four-phonon scattering and with one isotope of each element, but is held at 0.15 W/(m K).", "By the fitted force constants, the lowest optical mode at Γ is 31 cm⁻¹, moving the atoms mostly perpendicular to c, with 54% of its kinetic energy on Se (48% on Se2) and 44% on Ga; and the lowest mode of the waves that double the cell, at A, is 13 cm⁻¹, moving the atoms mostly perpendicular to c, with 63% of its kinetic energy on Se (30% on Se3 and 18% on Se2), 21% on Mn and 16% on Ga. Under 40 cm⁻¹ the fit can be off by tens of cm⁻¹, and can hide a weak instability. A mode can be low because its atoms are heavy, so these shares needn't show which atom is held most loosely.", "A separate calculation of its harmonic spectrum, by frozen waves, found no imaginary mode at its own wavevectors.", "The remaining notes are on the crystal's structure and ground state.", "In its magnetic order, a distortion shifts atoms by up to 0.02 Å, which is averaged out in the structure that is given.", "Calculated moments can open a gap as narrow as this crystal's in one that is really a metal, as r²SCAN's do in TaSe₂, though a real gap may also be wider."]}, "run_times": {"this_property": ["Drawing of randomly displaced supercells: 1 s on 4 vCPUs (AMD EPYC).", "r²SCAN+rVV10 single point, 56 runs (spin-polarised): from 81 s (72 atoms, 18 k-points) to 3.5 min (90 atoms, 24 k-points) on 16 vCPUs (AMD EPYC), summing to 2.0 h.", "phono3py and FourPhonon, phonon Boltzmann transport with three-phonon scattering and randomly sampled four-phonon processes, after a fit of force constants to given forces (9 atoms, 867 three-phonon q-points): 2.5 min on 16 vCPUs (AMD EPYC).", "Together these used 32 vCPU-hours."]}}